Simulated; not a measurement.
{"formula": "CsCuZrTeS2", "space_group": "Cmcm", "property": "electric field gradients and quadrupole couplings", "method": {"name": "r²SCAN+rVV10", "program": "dft", "known_error": "In our tests on 74 crystals, 83 quadrupole couplings of various elements lay typically 10% from the measured ones, and within 25% four times in five, though small ones can be far off."}, "notes": ["The gradients are for atoms at rest. Vzz is the tensor's principal value of largest size. A coupling is the size of eQVzz/h, for the isotope's tabulated quadrupole moment Q (Stone, IAEA, INDC(NDS)-0833, 2021).", "Spin–orbit coupling is left out, which can move the gradients at and beside Te. In our tests it moved some heavy elements' by next to nothing, and Bi's in Bi₂Se₃ by over half.", "The remaining notes are on the crystal's structure and ground state.", "r²SCAN+rVV10 puts Cu's and Ag's filled d levels too high, so such a compound's gap is typically 0.6 to 1.1 eV too narrow, and can close."], "caution": "Some of these results are doubtful; see the notes after them.", "structure": {"cell": {"a": 3.852, "b": 16.588, "c": 10.397}, "sites": [["Cs", "4c", 0, 0.2255, 0.25], ["Cu", "4c", 0, 0.5237, 0.25], ["Zr", "4a", 0, 0, 0], ["Te", "4c", 0, 0.9191, 0.25], ["S", "8f", 0, 0.403, 0.5653]], "relaxed_in": "r²SCAN+rVV10", "starting_structure": "a calculated one from the Open Quantum Materials Database"}, "values": {"sites": {"Cs": {"Vzz_1e21_V_per_m2": -8.72, "asymmetry": 0.45, "isotope": "133Cs", "quadrupole_coupling_size_MHz": 0.723, "highest_NQR_line_MHz": 0.152}, "Cu": {"Vzz_1e21_V_per_m2": 1.49, "asymmetry": 0.03, "Vzz_axis": "along a", "isotope": "63Cu", "quadrupole_coupling_size_MHz": 7.9, "highest_NQR_line_MHz": 3.95}, "Zr": {"Vzz_1e21_V_per_m2": 4.96, "asymmetry": 0.49, "isotope": "91Zr", "quadrupole_coupling_size_MHz": 21.1, "highest_NQR_line_MHz": 6.07}, "Te": {"Vzz_1e21_V_per_m2": -2.09, "asymmetry": 0.89}, "S": {"Vzz_1e21_V_per_m2": 3.65, "asymmetry": 0.63, "isotope": "33S", "quadrupole_coupling_size_MHz": 6.13, "highest_NQR_line_MHz": 3.26}}}, "ground_state": {"method": "r²SCAN+rVV10", "program": "dft", "energy_above_hull_meV_per_atom": 44, "magnetic_order": "none"}, "notes_on_the_results": {"notes": ["By Löwdin's projections, Cu's d orbitals hold 9.73 electrons, and dxy + dx²−y² − (dxz + dyz)/2 − dz² is −0.04, with z along the axis of Vzz. These counts move charge from anions to cations, so they compare only between sites with like neighbours, and to about 0.03 electron. A positive imbalance makes Vzz more positive, but uneven p orbitals, which aren't counted, often outweigh it.", "At Cs, Zr, Te and S, a coarser mesh of k-points may change the gradient by up to a quarter, or by 0.04 × 10²¹ V/m² where it is small.", "Where the asymmetry is near 1, Vzz's sign and axis say little."]}, "run_times": {"this_property": ["r²SCAN+rVV10 single point with electric field gradients, 2 runs (12 atoms): 17 s (270 k-points) and 47 s (640 k-points) on 16 vCPUs (Intel Xeon).", "r²SCAN+rVV10 single point (12 atoms, 270 k-points): 29 s on 16 vCPUs (Intel Xeon).", "Together these used 25 vCPU-minutes."]}}